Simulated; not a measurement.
{"formula": "Cu2CdSiSe2S2", "space_group": "C2", "property": "core-level shift in X-ray photoemission", "of": {"line": "Se 3d", "reference": "2H-NbSe₂, in space group 194"}, "method": {"name": "r²SCAN without spin–orbit coupling, with a core electron taken out of one atom in a supercell of 48 atoms, and the valence electrons relaxed (ΔSCF). Our own script subtracts the reference crystal's result", "program": "VASP 6.6.1, with our DFT code and pydefect 0.10.1 for a charged supercell's images", "known_error": "In our tests on 31 lines of mostly covalent crystals with a gap and no oxygen or halogen, it missed the measured shifts by 0.3 eV on average, usually too high, and by about 0.9 in diamond, AlN and ZnS, while in ionic oxides most shifts were about 1 eV too high."}, "notes": ["The hole leaves the supercell charged. The screening part includes a correction of +0.28 eV for its periodic images, with the electrons' permittivity of 7.4 to 7.7 that our DFT code gives in r²SCAN.", "Counted from the valence band's top, as the known error's measurements of such crystals are too, a shift tells as much of that top as of the atom's charge. Counted from the Fermi level, as most spectra are, the line would lie higher by up to that top's real distance from the conduction band. The top is r²SCAN's, whose error differs between kinds of state, so a small shift between two crystals with unlike tops may be the functional's.", "A positive shift is a higher binding energy than the reference's. The initial-state part is from the level's depth in the ground state, and the screening part is positive where the hole is screened less well than in the reference. Satellites, vibrations and surfaces are left out.", "The level's depth is from the crystal's own cell, and the screening part from two runs of the supercell with the same settings, with the hole and without. There the hole's atom is a species of its own, and the others may have softer PAW files.", "The reference was calculated at its measured structure.", "The remaining notes are on the crystal's structure and ground state.", "r²SCAN puts Cu's and Ag's filled d levels too high, so such a compound's gap is typically 0.6 to 1.1 eV too narrow, and can close."], "values": {"binding_energy_from_the_valence_band_top_eV": 54.35, "binding_energy_shift_eV": 1.25, "initial_state_part_eV": 0.56, "screening_part_eV": 0.69, "counted_from": "the valence band's top", "reference_counted_from": "the Fermi level"}, "structure": {"cell": {"a": 11.878, "b": 5.59, "c": 5.598, "beta": 117.18}, "sites": [["Cu", "4c", 0.2504, 0, 0.2791], ["Cd", "2a", 0, 0.4972, 0], ["Si", "2b", 0, 0.018, 0.5], ["Se", "4c", 0.1342, 0.7866, 0.8546], ["S", "4c", 0.1269, 0.2277, 0.4059]], "relaxed_in": "r²SCAN", "starting_structure": "a calculated one from the Open Quantum Materials Database"}, "ground_state": {"method": "r²SCAN", "program": "our DFT code", "energy_above_hull_meV_per_atom": 12, "magnetic_order": "none"}, "run_times": {"this_property": ["Our DFT code, r²SCAN DFPT permittivity and Born charges with their ground state (8 atoms, 200 k-points, 8×8×8 k-mesh for the density and further k-points of its own for the field's response): 2.7 min on 16 vCPUs (Intel Xeon).", "pydefect, image-charge correction: 2 s on 4 vCPUs (AMD EPYC).", "Its runs, timed or not, include those on its reference."]}}